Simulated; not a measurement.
{"formula": "Ba2Au3GaSn4", "space_group": "P-4m2", "property": "relaxed structure and formation energy", "method": {"name": "r²SCAN", "program": "dft", "known_error": "On alloys and other crystals with few anions or none in our tests, it missed measured formation enthalpies by 0.05 eV per atom and volumes by 1.5% on average. Its competing phases and elements may have used any of our builds. Put on one zero, their energies agreed within 0.13 meV per atom in nine of ten, but about one magnetic run in fifty ended in another state."}, "notes": ["A learned potential took the relaxation's first steps, and DFT finished it. No distortion of lower symmetry was looked for, except any that an order of spins or orbitals brings, so the crystal may be unstable against one.", "The values with spin–orbit coupling rest on a further run, with no atom moved. All the others leave it out.", "The hull is built from a list of measured and predicted phases of these elements, in the same method. Most of those were relaxed by a learned potential and then loosely by DFT, which in a few left the potential's cell as it was.", "In our tests the cohesive energies of 22 transition metals missed by 0.4 eV per atom on average, and a compound carries its elements' errors in proportion.", "The states at the Fermi level are averaged over about 0.1 eV.", "A label such as Au1 counts that element's sites, in the structure's order.", "The formation energy is relative to bcc Ba, fcc Au, α-Ga and grey Sn.", "Our list of phases has no other structure of this formula, so none was compared.", "r²SCAN puts grey tin, the reference for Sn, about 0.1 eV per atom too far below white tin, the metal (against the real difference in Mehl et al., arXiv:2010.07168). So a metal's formation energy can be about 0.1 eV too high for each Sn atom, as our fit to measured intermetallics also finds, with a wide scatter. That changes its energy above the hull only where elemental Sn is a competing phase."], "values": {"formation_energy_eV_per_atom": -0.613, "energy_above_hull_meV_per_atom": 0, "cohesive_energy_eV_per_atom": 3.64, "band_gap_eV": 0.0, "states_at_fermi_level_per_eV_per_atom": 0.4, "unenhanced_sommerfeld_coefficient_mJ_per_K2_per_mol_of_atoms": 0.93, "density_g_per_cm3": 8.88, "volume_Å3_per_atom": 26.38, "magnetic_order": "none", "formation_energy_with_spin_orbit_eV_per_atom": -0.622, "band_gap_with_spin_orbit_eV": 0.0, "states_at_fermi_level_with_spin_orbit_per_eV_per_atom": 0.39, "dimensions_of_bonding": 3, "is_polar": false, "nearest_neighbours_Å": {"Au–Sn": 2.74, "Ga–Sn": 2.81, "Ba–Sn": 3.66}, "neighbours": {"Ba": "8 Sn (4 at 3.66 and 4 at 3.77 Å), 6 Au (2 at 3.67 and 4 at 3.70 Å) and 2 Ga at 3.67 Å [1 more Sn at 4.20 Å]", "Au1": "4 Sn at 2.81 Å, 4 Ga at 3.42 Å and 4 Ba at 3.67 Å", "Au2": "5 Sn (1 at 2.74 and 4 at 2.83 Å) and 4 Ba at 3.70 Å", "Ga": "4 Sn at 2.81 Å, 4 Au at 3.42 Å and 4 Ba at 3.67 Å", "Sn1 and Sn2": "4 Au at 2.83 Å, 4 Sn at 3.42 Å and 4 Ba at 3.77 Å [distorted cuboctahedron]", "Sn3": "3 Au (1 at 2.74 and 2 at 2.81 Å), 2 Ga at 2.81 Å and 4 Ba at 3.66 Å [1 more Ba at 4.20 Å]"}, "lowest_mixture_of_other_formulas": [{"formula": "BaAu2Sn2", "space_group": "P4/nmm", "share_of_atoms": 0.5, "formation_energy_eV_per_atom": -0.641}, {"formula": "BaAuSn3", "space_group": "I4mm", "share_of_atoms": 0.25, "formation_energy_eV_per_atom": -0.558, "structure_is_from": "the Materials Project"}, {"formula": "BaAuGa2Sn", "space_group": "I4mm", "share_of_atoms": 0.25, "formation_energy_eV_per_atom": -0.591, "structure_is_by_analogy": true}], "energy_above_that_mixture_meV_per_atom": -5}, "structure": {"cell": {"a": 4.831, "c": 11.302}, "sites": [["Ba", "2g", 0, 0.5, 0.244], ["Au", "1a", 0, 0, 0], ["Au", "2g", 0, 0.5, 0.6303], ["Ga", "1b", 0.5, 0.5, 0], ["Sn", "1c", 0.5, 0.5, 0.5], ["Sn", "1d", 0, 0, 0.5], ["Sn", "2g", 0, 0.5, 0.8724]], "relaxed_in": "r²SCAN", "before_relaxation": {"source": "a calculated one from the Alexandria database", "space_group": "P-4m2", "cell": {"a": 4.848, "c": 11.538}, "sites": [["Ba", "2g", 0, 0.5, 0.2434], ["Au", "1a", 0, 0, 0], ["Au", "2g", 0, 0.5, 0.6327], ["Ga", "1b", 0.5, 0.5, 0], ["Sn", "1c", 0.5, 0.5, 0.5], ["Sn", "1d", 0, 0, 0.5], ["Sn", "2g", 0, 0.5, 0.8715]]}}, "notes_on_the_results": {"notes": ["The relaxed crystal is itself among the listed phases, one from Alexandria.", "No lower state came from starting with parallel spins."]}, "run_times": {"relaxation_and_ground_state": ["The learned potential PET-MAD, first guess at the structure, which DFT may not use (10 atoms): 10 s on 4 vCPUs (Intel Xeon).", "r²SCAN single point, 5 runs (10 atoms): from 16 s (32 k-points, spin-polarised) to 37 s (384 k-points) on 4 vCPUs (AMD EPYC), summing to 2.0 min.", "r²SCAN relaxation, 2 runs (10 atoms): 10 s (144 k-points, 4 steps) and 21 s (384 k-points, 5 steps) on 16 vCPUs (AMD EPYC).", "r²SCAN single point with band energies (10 atoms, 192 k-points, bands at 104 k-points): 17 s on 16 vCPUs (AMD EPYC).", "r²SCAN single point with density of states (10 atoms, 72 k-points, 576-point k-mesh for the density of states): 30 s on 4 vCPUs (AMD EPYC).", "r²SCAN+SOC single point with density of states (10 atoms, 72 k-points, 576-point k-mesh for the density of states): 37 s on 16 vCPUs (AMD EPYC).", "Together these used 33 vCPU-minutes."]}}